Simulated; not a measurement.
{"formula": "LaCoIrO6", "space_group": "P312", "property": "dielectric response", "method": {"name": "r²SCAN+U (U = 2.3 eV on Co) finite displacements for the vibrations and the Born charges, by forces and Berry phases, and HSE06 perturbation theory for the electronic permittivity, at 0 K, in its magnetic order and averaged over that order's domains", "program": "dft", "known_error": "In our tests of this method on magnetic insulators in which HSE06 gave a value, most of them with a U, the electronic permittivity was typically 5% from the measured one (12 crystals, whose mean errors reached 10%), and the static one typically 7% (15, many measured at room temperature, whose mean errors reached 21%), but no tested crystal had a moment on a 4d or 5d metal."}, "notes": ["Perturbation theory here doesn't take r²SCAN with spin, so the electronic permittivity is HSE06's, on the same structure.", "The indices and the reflectance, at normal incidence, hold well below the gap and above the vibrations, and the polarisability is by Clausius and Mossotti's relation. A single permittivity is a mean over directions, and the single index and the reflectance follow from the mean electronic permittivity. The principal indices are listed lowest first, and the birefringence is their spread.", "Tensors have x along a and y in the plane of a and b, and a Born tensor is that of the atom at its site's listed position, with a row for each direction of the field.", "The listed frequencies are harmonic, at Γ and transverse, with each degenerate set given once. Stability away from Γ wasn't calculated.", "The static permittivity is for a cell that keeps its shape, so it leaves out any part from a piezoelectric strain.", "The values leave out spin–orbit coupling.", "The remaining notes are on the crystal's structure and ground state.", "The magnetic orders were compared without spin–orbit coupling, which is strong on Ir, and can change which is lowest.", "r²SCAN+U can choose the wrong magnetic order, or give one to a crystal that really has none."], "caution": "Some of these results are doubtful; see the notes after them.", "structure": {"cell": {"a": 5.053, "c": 5.208}, "sites": [["La", "1a", 0, 0, 0], ["Co", "1d", "1/3", "2/3", 0.5], ["Ir", "1f", "2/3", "1/3", 0.5], ["O", "6l", 0.0035, 0.3724, 0.7028]], "relaxed_in": "r²SCAN+U (U = 2.3 eV on Co)", "starting_structure": "a calculated one from the Alexandria database"}, "values": {"static_permittivity": 19.7, "electronic_permittivity": 6.37, "ionic_permittivity": 13.3, "refractive_index": 2.52, "principal_refractive_indices": [2.271, 2.642, 2.642], "birefringence": 0.37, "reflectance_below_the_gap": 0.187, "electronic_polarisability_Å3_per_formula_unit": 17.6, "static_permittivity_tensor": [[18.1, 0, 0], [0, 18.1, 0], [0, 0, 22.9]], "electronic_permittivity_tensor": [[6.98, 0, 0], [0, 6.98, 0], [0, 0, 5.16]], "born_charges_e": [{"site": "La", "mean": 5.06, "tensor": [[4.16, 0, 0], [0, 4.16, 0], [0, 0, 6.84]]}, {"site": "Co", "mean": 2.69, "tensor": [[3.42, 0, 0], [0, 3.42, 0], [0, 0, 1.22]]}, {"site": "Ir", "mean": 5.73, "tensor": [[6.37, 0, 0], [0, 6.37, 0], [0, 0, 4.45]]}, {"site": "O", "mean": -2.25, "tensor": [[-2.85, -0.1, -1.23], [-0.96, -1.8, 0.23], [-0.94, 0.73, -2.09]]}], "infrared_active_frequencies_cm-1": [109, 116, 209, 246, 267, 301, 344, 492, 498, 503, 578, 579, 609], "permittivity_that_each_adds": [4.07, 4.35, 0.01, 0.11, 0.7, 0.25, 0.0, 1.66, 0.52, 0.22, 0.05, 0.63, 0.72], "other_optical_frequencies_cm-1": [342, 567, 740], "highest_polar_longitudinal_frequency_cm-1": 708}, "ground_state": {"method": "r²SCAN+U", "program": "dft", "energy_above_hull_meV_per_atom": 8, "magnetic_order": "antiferromagnetic", "kind_of_order_is_decided_in_this_method": false}, "notes_on_the_results": {"notes": ["Of the 13.3 that the ions add to the mean permittivity, 4.35 comes from the vibration at 116 cm⁻¹ (kinetic energy 58% La and 32% O), 4.07 from that at 109 cm⁻¹ (71% La and 16% Ir) and 1.66 from that at 492 cm⁻¹ (78% O and 21% Co). The polar vibrations' mean frequency, weighted by what each adds and taken over inverse squares, is 139 cm⁻¹.", "The lowest optical vibration's kinetic energy is 71% La and 16% Ir, and the highest one's 100% O.", "Where the gap without exact exchange is narrow or closed, as it is here, HSE06's electronic permittivity can be far off.", "For comparison, the crystal was relaxed again and calculated wholly in PBEsol, with a U of 3.32 eV on Co and 2.5 eV on Ir. Its volume there is 3.1% smaller, and its space group is C2. Its gap on the k-mesh is then 0.33 eV. That gives a mean electronic permittivity of 12.36 and a static one of 23.9, with the lowest vibration at 55 cm⁻¹. That relaxation, and any run in PBEsol with phonons or Berry phases, count in this record's times, but not in its values.", "The remaining notes are on the crystal's structure and ground state.", "The magnetic order is undecided, since the states that were compared may fill their orbitals differently.", "In its magnetic order, a distortion shifts atoms by up to 0.01 Å, which is averaged out in the structure that is given.", "The crystal has moments on Ir, which has no U, and in our tests on such compounds the gap in r²SCAN+U was typically a third of HSE06's."]}, "run_times": {"this_property": ["r²SCAN+U finite-difference Γ-point phonons with their ground state (36 atoms, 100 k-points, spin-polarised): 2.0 h on 16 vCPUs (AMD EPYC).", "r²SCAN+U single point with Berry-phase polarisation, 55 runs (36 atoms, 100 k-points, spin-polarised): 75 s to 5.1 min each on 16 vCPUs (AMD EPYC), summing to 3.6 h.", "HSE06 single point (36 atoms, 18 k-points, spin-polarised): 2.0 min on 16 vCPUs (AMD EPYC).", "HSE06 DFPT permittivity and Born charges with their ground state (36 atoms, 18 k-points, further k-points of its own for the field's response, spin-polarised): 12 min on 32 vCPUs (AMD EPYC).", "PBEsol+U single point, 8 runs (36 atoms, spin-polarised): from 12 s (30 k-points) to 48 s (120 k-points) on 16 vCPUs (AMD EPYC), summing to 3.4 min.", "PBEsol+U search for the lowest filling of the orbitals (36 atoms, 9 k-points, spin-polarised, light settings): 4.3 min on 4 vCPUs (AMD EPYC).", "PBEsol+U relaxation (36 atoms, 48 k-points, spin-polarised, 11 steps): 95 s on 16 vCPUs (AMD EPYC).", "PBEsol+U single point with band energies, 2 runs (36 atoms, 98 k-points, spin-polarised): 60 s (bands at 26 k-points) and 2.1 min (bands at 120 k-points) on 16 vCPUs (AMD EPYC).", "PBEsol+U DFPT Γ-point phonons, permittivity and Born charges with their ground state (36 atoms, 98 k-points, further k-points of its own for the field's response, spin-polarised): 26 min on 16 vCPUs (AMD EPYC).", "Together these used 106 vCPU-hours."]}}